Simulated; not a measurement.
{"property": "XPS core-level shifts at a defect", "host": "fluorite CaF₂", "formula": "CaF2", "space_group": "Fm-3m", "defect": "an interstitial H", "symbol": "H_i(+1)", "charge": 1, "series": ["Core-level shifts of the host's atoms around an interstitial guest in fluorite CaF₂"], "method": "Every value is calculated by DFT, and not measured, in the plane-wave PAW program VASP 6.6.1. The cell has 120 sites, on a lattice from r²SCAN in our DFT code, with one mean-value k-point, a cutoff of 410 eV and the PAW files Ca_sv, F and H. The start is the lowest state of this charge in an earlier search of many sites, shapes and spins, in r²SCAN and HSE06. Its relaxation is in the meta-GGA r²SCAN, as a closed shell. That state's bonds, charges and core levels are used to choose at most three atoms, within 5.5 Å of the defect. On that structure, r²SCAN, the screened hybrid HSE06 and the GGA PBEsol give each one's binding energy as the difference of two total energies (ΔSCF), without and with a whole core hole. Its electron leaves the cell, the valence electrons relax, and the atoms and the other core electrons are held. The hole has no spin, and there is no spin–orbit coupling. Such an energy holds a constant of the PAW file, so only its shift is given, from a reference in the same supercell. Our own code aligns each cell with the perfect one by its far atoms' core levels, and takes out the potential of a charged defect's images, as Kumagai and Oba's point charges (Phys. Rev. B 89, 195205) in the crystal's calculated static permittivity. Bader charges are from critic2, with the smooth valence density summed in the whole density's basins, so they can differ from all-electron ones. The warm-ups start from neutral atoms' density, which in a charged cell draws a harmless warning from VASP's mixer (BRMIX).", "definitions": "A positive shift is to a higher binding energy. It's that between two peaks of one sample, with one Fermi level, in the limit of few defects. A defect that moves the Fermi level also moves all the peaks together, which isn't counted. A charged defect's own potential is counted, with no screening by free carriers or by a nearby defect of the other sign. The initial-state part is from the Kohn–Sham core level in the ground state, and the screening part is the rest, which is negative where the electrons screen the hole better than at the reference. The final state is the one that an SCF with a closed shell reached, and there are no satellites, widths or intensities. Few atoms lie beside a dilute defect, so a shift doesn't show that its peak could be seen. A small v is a vacancy.", "lab_check": "This method missed its lab check, whose mark was a mean miss of 25%. On 36 shifts of a host's atom with one or two known bonds changed, r²SCAN's mean miss was 0.63 eV, or 56% of the measured shifts' mean size (59% in HSE06 and 52% in PBEsol). Of the 34 that were measured at 0.3 eV or more, it gave 33 the right sign and 1 almost no shift, but it gave the smaller shift of Si–H in silicon the wrong sign. All are lines of O, C, Si, Ge or As, so no metal's line was checked, and none was measured at a lone defect in a bulk crystal. They are of the same bond at a surface, at an interface or in a film, where its strain, screening and charge differ. Our shift was too large in 13 of the 14 where our defect was charged (mostly O–H), and too small in 15 of the 22 where it was neutral. On 6 shifts between two forms of a guest, mostly in heavily doped or implanted samples, r²SCAN's mean miss was 2.55 eV (89%), with every sign right. Most of that miss is from two shifts in SiO₂ between forms of opposite charge, which it made about 2.5 times too large.", "known_error": "In our tests in r²SCAN, a cell about twice as large moved 35 shifts at 16 charged defects by a mean 0.02 eV (1.5% of their mean size) and at most 0.08, and 12 shifts at 6 neutral ones by a mean 0.04 eV (6%) and at most 0.15, at a deep defect in silicon. A cutoff of 600 eV with harder PAW files for the light elements moved 20 shifts by a mean 0.01 eV (0.7%). Like atoms' core levels in the perfect cells differ by up to 0.04 eV, and mostly by under 0.01, so a shift of under 0.1 eV means little. Searching 61 defects again, with three times the random moves, found a lower state at 7 of their 183 stable charges (4%).", "notes": ["H has no core level."], "lines": [{"line": "Ca 2p", "atom": "Ca5", "which": "the Ca whose bonds the defect changes most, or one of several such, which is on or near a site of its own, 2.3 Å from the nearest part of the defect", "neighbours_in_r²SCAN": "8 F at 2.21 to 2.54 Å and 1 H at 2.26 Å", "Bader_charge_in_r²SCAN_e": 1.67, "against": "the line of Ca in the perfect crystal", "shift_eV": {"r²SCAN": 0.67, "HSE06": 0.7, "PBEsol": 0.64}, "agreement_between_methods": "The three methods agree on the sign. They span 0.06 eV, or 9% of their mean size.", "parts_in_r²SCAN_eV": {"initial_state": 0.74, "screening": -0.07}, "alignment_and_images_included_in_r²SCAN_eV": 0.48, "reference_sites_in_r²SCAN": [{"neighbours": "8 F at 2.35 Å", "Bader_charge_e": 1.69}]}, {"line": "F 1s", "atom": "F2", "which": "an F that is bonded to H, and is on or near a site of its own, 1.1 Å from the nearest part of the defect", "neighbours_in_r²SCAN": "1 H at 1.13 Å, 1 F at 2.26 Å and 4 Ca at 2.51 to 2.55 Å", "Bader_charge_in_r²SCAN_e": -0.81, "against": "the line of F in the perfect crystal", "shift_eV": {"r²SCAN": 2.81, "HSE06": 2.83, "PBEsol": 2.68}, "agreement_between_methods": "The three methods agree on the sign. They span 0.15 eV, or 5% of their mean size.", "parts_in_r²SCAN_eV": {"initial_state": 2.58, "screening": 0.23}, "alignment_and_images_included_in_r²SCAN_eV": 0.49, "reference_sites_in_r²SCAN": [{"neighbours": "4 Ca at 2.35 Å", "Bader_charge_e": -0.85}]}], "structure_in_r²SCAN": {"shape": "One H lies between the sites, with 2 F at 1.13 Å.", "largest_force_eV_per_Å": 0.03, "triplet_above_the_closed_shell_at_this_structure_and_k_point_eV": 8.29, "nearest_and_most_shifted_atoms": {"columns": "atom, x, y and z (Å from the defect's middle), Bader charge (e), and initial-state shift (eV; Ca 2p and F 1s) from its own site in the perfect crystal, or for one of the defect's own atoms from its reference", "rows": ["H1 0.000 0.000 0.000 +0.72 –", "F2 -1.127 -0.007 -0.008 -0.81 +2.58", "F3 1.129 0.010 0.005 -0.81 +2.57", "Ca4 -0.002 -1.593 -1.599 +1.67 +0.74", "Ca5 0.009 1.599 1.594 +1.67 +0.74", "F6 -1.357 0.063 2.672 -0.85 +0.61", "F7 1.364 -2.671 -0.062 -0.85 +0.61", "F8 -1.358 2.676 0.057 -0.85 +0.61", "F9 1.363 -0.056 -2.676 -0.85 +0.61", "F10 -1.360 -2.686 -0.067 -0.85 +0.60", "F11 1.367 0.067 2.686 -0.85 +0.60", "F12 -1.360 -0.061 -2.690 -0.85 +0.60", "F13 1.366 2.690 0.062 -0.85 +0.60", "Ca14 -2.734 -1.398 1.390 +1.69 +0.61", "Ca15 2.740 -1.389 1.398 +1.69 +0.61", "Ca16 -2.735 1.395 -1.404 +1.69 +0.61", "F17 -1.385 2.816 2.811 -0.84 +0.67", "F18 1.392 -2.811 -2.816 -0.84 +0.67", "F19 -1.393 -2.814 -2.819 -0.84 +0.70", "F20 1.400 2.820 2.814 -0.84 +0.70"]}, "primitive_cell_Å": ["2.7193 -2.7193 0.0000", "-2.7193 0.0000 -2.7193", "2.7193 2.7193 0.0000"], "supercell_matrix": [[-4, -3, -1], [-2, 2, 1], [-2, -3, -4]], "nearest_image_Å": 12.8}, "run_times": ["r²SCAN relaxation in VASP, with core levels and a triplet's single point (121 atoms): 328 s on 16 vCPUs (Intel Xeon).", "r²SCAN relaxation of the perfect cell in VASP, with core levels (120 atoms): 213 s on 16 vCPUs (AMD EPYC).", "r²SCAN single point in VASP, and its Bader charges in critic2, 2 runs (120 to 121 atoms): 153 to 225 s each on 16 vCPUs (AMD EPYC, Intel Xeon).", "r²SCAN single points without a core hole and with each, in VASP, from a semilocal warm-up, 3 runs (120 to 121 atoms): 444 to 642 s each on 16 vCPUs (AMD EPYC, Intel Xeon).", "HSE06 single point without a core hole, in VASP, from a semilocal warm-up, 2 runs (120 to 121 atoms): 981 to 1,169 s each on 16 vCPUs (AMD EPYC).", "HSE06 single point with a core hole, in VASP, from a semilocal warm-up, 4 runs (120 to 121 atoms): 545 to 947 s each on 16 vCPUs (AMD EPYC, Intel Xeon).", "PBEsol single points without a core hole and with each, in VASP, from a semilocal warm-up, 3 runs (120 to 121 atoms): 162 to 311 s each on 16 vCPUs (AMD EPYC, Intel Xeon).", "PBEsol single point without a core hole, in VASP, from a semilocal warm-up (120 atoms): 163 s on 16 vCPUs (AMD EPYC)."]}